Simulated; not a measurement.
{"formula": "K2Zn(NH2)4", "space_group": "P-1", "property": "relaxed structure and formation energy", "method": {"name": "r²SCAN", "program": "dft", "known_error": "On compounds other than oxides and halides in our tests, it missed measured formation enthalpies by 0.06 eV per atom and volumes by 1.6% on average. Its competing phases and elements may have used one too. Put on one zero, their energies agreed within 0.13 meV per atom in nine of ten, but about one magnetic run in fifty ended in another state."}, "notes": ["The hull is built from a list of measured and predicted phases of these elements, in the same method. Most of those were relaxed by a learned potential and then loosely by DFT, which in a few left the potential's cell as it was.", "The formation energy leaves out zero-point energy, which matters with so much hydrogen, and in our tests those of compounds rich in N–H bonds lay 0.06 to 0.19 eV per atom below their measured enthalpies.", "A label such as K1 counts that element's sites, in the structure's order.", "The formation energy is relative to bcc K, hcp Zn, N₂ molecules and H₂ molecules.", "The gap in r²SCAN is typically 20 to 30% too narrow, by our tests."], "values": {"formation_energy_eV_per_atom": -0.412, "energy_above_hull_meV_per_atom": 0, "cohesive_energy_eV_per_atom": 3.15, "band_gap_eV": 2.54, "gap_is_direct": true, "least_direct_gap_eV": 2.54, "density_g_per_cm3": 2.05, "volume_Å3_per_atom": 11.19, "magnetic_order": "none", "dimensions_of_bonding": 3, "is_polar": false, "nearest_neighbours_Å": {"N–H": 1.02, "Zn–N": 2.04, "K–N": 2.79}, "neighbours": {"K1": "6 N at 2.85 to 3.32 Å [KN₆ octahedron, uneven bonds, angles 70 to 107°]", "K2": "6 N at 2.79 to 2.99 Å [KN₆ octahedron, angles 72 to 101°]", "Zn": "4 N (1 at 2.04 and 3 at 2.06 Å) [ZnN₄ tetrahedron, angles 106 to 115°]", "N1, N2 and N4": "2 H at 1.02 Å (102° apart), 1 Zn at 2.04 to 2.06 Å and 3 K at 2.79 to 2.99 Å", "N3": "2 H at 1.02 Å (102° apart), 1 Zn at 2.06 Å and 3 K (1 at 2.85, 1 at 2.91 and 1 at 3.32 Å)", "H1, H2, H4, H6, H7 and H8": "1 N at 1.02 Å, facing 1 N at 2.77 to 2.97 Å (N–H···N 142 to 156°, beyond van der Waals contact)", "H3 and H5": "1 N at 1.02 Å, facing 1 N at 3.03 to 3.09 Å (N–H···N 135 to 160°, beyond van der Waals contact)"}, "shortest_distances_of_other_pairs_Å": {"K–Zn": 3.42, "K–K": 3.69}, "lowest_mixture_of_other_formulas": [{"formula": "KNH2", "space_group": "P2_1/m", "share_of_atoms": 0.533, "formation_energy_eV_per_atom": -0.421, "structure_is_from": "the Materials Project"}, {"formula": "Zn(NH2)2", "space_group": "I4_1/acd", "share_of_atoms": 0.467, "formation_energy_eV_per_atom": -0.36, "structure_is_from": "the Materials Project"}], "energy_above_that_mixture_meV_per_atom": -19}, "measured": ["Measured: density 1.98 g/cm³ (single crystal, measured density)."], "structure": {"cell": {"a": 6.688, "b": 7.427, "c": 7.888, "alpha": 72.67, "beta": 84.77, "gamma": 63.98}, "sites": [["K", "2i", 0.2036, 0.0639, 0.3203], ["K", "2i", 0.2499, 0.0026, 0.8654], ["Zn", "2i", 0.2845, 0.6003, 0.2306], ["N", "2i", 0.0744, 0.7262, 0.415], ["N", "2i", 0.0986, 0.694, 0.0024], ["N", "2i", 0.4601, 0.2812, 0.3323], ["N", "2i", 0.5039, 0.7343, 0.1812], ["H", "2i", 0.0311, 0.344, 0.5549], ["H", "2i", -0.0027, 0.6196, 0.0349], ["H", "2i", 0.1784, 0.6537, 0.5262], ["H", "2i", 0.2086, 0.6141, 0.9226], ["H", "2i", 0.3886, 0.3484, 0.7098], ["H", "2i", 0.3843, 0.7308, 0.6517], ["H", "2i", 0.4115, 0.2531, 0.4604], ["H", "2i", 0.3995, 0.317, 0.9179]], "relaxed_in": "r²SCAN", "before_relaxation": {"source": "a calculated one from the Materials Project", "space_group": "P-1", "cell": {"a": 6.932, "b": 7.5, "c": 8.13, "alpha": 71.96, "beta": 84.18, "gamma": 64.18}, "sites": [["K", "2i", 0.1936, 0.0742, 0.3124], ["K", "2i", 0.2483, 0.0024, 0.8606], ["Zn", "2i", 0.2766, 0.6068, 0.235], ["N", "2i", 0.0751, 0.7256, 0.419], ["N", "2i", 0.0988, 0.6928, 0.0108], ["N", "2i", 0.4567, 0.2867, 0.329], ["N", "2i", 0.4875, 0.746, 0.1838], ["H", "2i", 0.0134, 0.3597, 0.5407], ["H", "2i", 0.0159, 0.6022, 0.0513], ["H", "2i", 0.1834, 0.6645, 0.5218], ["H", "2i", 0.2136, 0.6121, 0.937], ["H", "2i", 0.4042, 0.3335, 0.7128], ["H", "2i", 0.4036, 0.7071, 0.6466], ["H", "2i", 0.4057, 0.2444, 0.4524], ["H", "2i", 0.4195, 0.2988, 0.9162]]}}, "notes_on_the_results": {"notes": ["DFT reaches this structure both by itself and after a learned potential has taken the relaxation's first steps. No distortion of lower symmetry was looked for, except any that an order of spins or orbitals brings, so the crystal may be unstable against one.", "Another structure of this formula, one from the Materials Project in space group P2_1/c, lies 1 meV per atom above the crystal, which counts as a tie, and its volume is about 4% smaller.", "No moments survive from a start with parallel spins.", "The band gap is direct, at Γ."]}, "run_times": {"relaxation_and_ground_state": ["The learned potential PET-MAD, first guess at the structure, which DFT may not use (30 atoms): 22 s on 4 vCPUs (AMD EPYC).", "r²SCAN single point, 3 runs (30 atoms): from 8 s (36 k-points, spin-polarised) to 13 s (120 k-points) on 16 vCPUs (AMD EPYC), summing to 31 s.", "r²SCAN relaxation, 2 runs (30 atoms): 9 s (18 k-points, 6 steps) and 18 s (36 k-points, 8 steps) on 16 vCPUs (AMD EPYC).", "r²SCAN single point with band energies, 2 runs (30 atoms, 36 k-points): 8 s (bands at 7 k-points) and 13 s (bands at 124 k-points) on 16 vCPUs (AMD EPYC).", "Together these used 23 vCPU-minutes."]}}